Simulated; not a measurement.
{"formula": "La3Ga3Al2SnO14", "space_group": "P321", "property": "effective masses", "method": {"name": "r²SCAN without spin–orbit coupling or phonons, as the bare bands' conductivity masses, averaged over each edge's carriers at 300 K", "program": "The DFT code and BoltzTraP2 26.3.1", "known_error": "We have no test on bands as narrow as its holes', whose masses depend strongly on the functional, and whose real carriers often hop as small polarons, while in our tests the electrons' masses of 12 semiconductors were 8% off HSE06's."}, "notes": ["A carrier's mass is the harmonic mean over directions.", "The distance to the next band is the least at one k-point, among the states within 0.1 eV of the edge.", "Spin–orbit coupling on its heavy atoms can change the masses markedly.", "Coordinates of k are in the reciprocal axes of the conventional cell.", "The remaining notes are on the crystal's structure and ground state.", "The gap in r²SCAN is typically 20 to 30% too narrow, by our tests."], "values": {"electron_mass_mₑ": 0.48, "electron_masses_by_direction_mₑ": {"in the ab plane": 0.48, "along c": 0.46}, "electron_density_of_states_mass_mₑ": 0.46, "effective_density_of_conduction_states_at_300_K_per_cm3": 7.9e+18, "conduction_bottom_at": "Γ", "distance_to_the_next_conduction_band_eV": 0.91, "hole_mass_mₑ": 4.7, "hole_masses_by_direction_mₑ": {"in the ab plane": 4.0, "along c": 7.8}, "hole_density_of_states_mass_mₑ": 7.3, "effective_density_of_valence_states_at_300_K_per_cm3": 5e+20, "valence_top_at": "near k = (0, 0, 0.46)", "distance_to_the_next_valence_band_eV": 0.0}, "structure": {"cell": {"a": 8.248, "c": 5.129}, "sites": [["La", "3e", 0.4299, 0, 0], ["Ga", "3f", 0.7525, 0, 0.5], ["Al", "2d", "1/3", "2/3", 0.4638], ["Sn", "1a", 0, 0, 0], ["O", "2d", "1/3", "2/3", 0.8024], ["O", "6g", 0.0857, 0.2286, 0.7603], ["O", "6g", 0.1529, 0.6877, 0.3126]], "relaxed_in": "r²SCAN", "starting_structure": "a calculated one from the Materials Project"}, "ground_state": {"method": "r²SCAN", "program": "dft", "energy_above_hull_meV_per_atom": 17, "magnetic_order": "none"}, "run_times": {"this_property": ["r²SCAN single point with band energies, 5 runs (23 atoms, 36 k-points): from 12 s (bands at 31 k-points) to 54 s (bands at 320 k-points) on 16 vCPUs (AMD EPYC), summing to 2.9 min.", "r²SCAN single point with band energies (23 atoms, 36 k-points, bands at 1 k-point): 14 s on 4 vCPUs (AMD EPYC).", "BoltzTraP2, band interpolation and Boltzmann transport (23 atoms, 8 bands, 204 irreducible k-points): 6 s on 4 vCPUs (Intel Xeon).", "Together these used 48 vCPU-minutes."]}}